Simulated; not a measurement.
{"formula": "K3Sr(CO3)(PO4)", "space_group": "P2_1/m", "property": "Bader charges", "method": {"name": "r²SCAN, with Bader's analysis of the density", "program": "our DFT code", "known_error": "In our tests on over 100 crystals, our DFT code's and VASP's mean charges of an element differed by 0.01 e in the median, and by about 0.3 e at most, in perchlorates, where our DFT code's match a calculation with all the electrons."}, "notes": ["Sites are numbered by element in the order of the structure's list, and are given only where an element's atoms differ by 0.05 e or more.", "A Bader charge is not an oxidation state: in a salt it's usually smaller, and in an alloy it also counts how the atoms share the space.", "Our own script averages the atoms' charges, and gives any maximum of the density on a bond between two like atoms of a non-metal or metalloid to those atoms.", "The remaining notes are on the crystal's structure and ground state.", "The gap in r²SCAN is typically 20 to 30% too narrow, by our tests."], "values": {"mean_charges_e": {"K": 0.87, "Sr": 1.67, "C": 2.32, "P": 3.85, "O": -1.49}, "charges_of_unlike_sites_e": {"O1": -1.6, "O2": -1.35, "O3": -1.6, "O4": -1.35, "O5": -1.35, "O6": -1.6}, "mean_basin_volumes_Å3": {"K": 19.9, "Sr": 17.7, "C": 3.7, "P": 2.9, "O": 17.8}}, "structure": {"cell": {"a": 5.603, "b": 7.459, "c": 9.993, "beta": 91.01}, "sites": [["K", "2e", 0.2426, 0.25, 0.4178], ["K", "4f", 0.2531, 0.5027, 0.7495], ["Sr", "2e", 0.7745, 0.25, 0.8778], ["C", "2e", 0.7489, 0.25, 0.5748], ["P", "2e", 0.2994, 0.25, 0.0906], ["O", "2e", 0.2083, 0.25, 0.9431], ["O", "2e", 0.5551, 0.25, 0.6436], ["O", "2e", 0.5757, 0.25, 0.0905], ["O", "2e", 0.7383, 0.25, 0.4461], ["O", "2e", 0.9536, 0.25, 0.6368], ["O", "4f", 0.2128, 0.0812, 0.1657]], "relaxed_in": "r²SCAN", "starting_structure": "a calculated one from the Materials Project"}, "ground_state": {"method": "r²SCAN", "program": "our DFT code", "energy_above_hull_meV_per_atom": 28, "magnetic_order": "none"}, "run_times": {"this_property": ["Our DFT code, r²SCAN single point with Bader charges (26 atoms, 96 k-points): 21 s on 16 vCPUs (Intel Xeon)."]}}